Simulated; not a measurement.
{"formula": "LiPuH2Cl8", "space_group": "P-1", "property": "refractive index and optical absorption", "method": {"name": "r²SCAN+rVV10 by independent particles, moved to HSE06's gap, without excitons, local fields, phonons or spin–orbit coupling", "program": "dft", "known_error": "We have no test on magnets, and in our tests on 54 other crystals with direct gaps over 1.2 eV, it missed the refractive index measured below the gap by 3% on average."}, "notes": ["Spin–orbit coupling, which is left out, splits a partly filled f shell, and may change the gap and this spectrum markedly.", "The onsets share the error of HSE06's gap. We have no test on such magnets, and in our tests on four magnetic dioxides of actinides HSE06 missed the measured gap by 0.3 eV on average.", "The remaining notes are on the crystal's structure and ground state.", "A partly filled 5f shell has several states in r²SCAN, and a calculation can end in one that is up to 0.1 eV per atom above the lowest, with another gap and another ranking of the magnetic orders.", "r²SCAN puts the filled 5f levels of plutonium too high and the empty ones too low, so the real gap may be much wider than r²SCAN's, as it was by 1.5 to 2 eV in our tests of three dioxides.", "r²SCAN+rVV10 can choose the wrong magnetic order, or give one to a crystal that really has none."], "caution": "Some of these results are doubtful; see the notes after them.", "values": {"refractive_index_at_long_wavelengths": 1.87, "electronic_permittivity": 3.51, "refractive_index_at_589_nm": 1.97, "refractive_index_at_589_nm_by_polarisation": {"at 33° from a": 1.93, "at 37° from b": 1.97, "at 17° from c": 2.01}, "birefringence_at_long_wavelengths": 0.074, "birefringence_at_589_nm": 0.077, "abbe_number": null, "onset_of_direct_absorption_at_1_per_μm_eV": 2.78, "onset_above_band_gap_eV": 0.44, "onset_of_direct_absorption_at_10_per_μm_eV": 2.98, "direct_absorption_at_589_nm_per_μm": 0, "efficiency_of_an_ideal_solar_cell_0.5_μm_thick_by_direct_absorption_percent": 7.1}, "structure": {"cell": {"a": 5.995, "b": 6.3, "c": 7.36, "alpha": 90.09, "beta": 89.85, "gamma": 90.28}, "sites": [["Li", "1a", 0, 0, 0], ["Pu", "1b", 0, 0, 0.5], ["H", "2i", 0.2731, 0.6491, 0.8265], ["Cl", "2i", 0.2312, 0.1688, 0.747], ["Cl", "2i", 0.2331, 0.1644, 0.252], ["Cl", "2i", 0.2514, 0.6845, 0.505], ["Cl", "2i", 0.2621, 0.6763, 1.0011]], "relaxed_in": "r²SCAN+rVV10", "starting_structure": "a calculated one from the Alexandria database"}, "ground_state": {"method": "r²SCAN+rVV10", "program": "dft", "energy_above_hull_meV_per_atom": 36, "magnetic_order": "antiferromagnetic"}, "notes_on_the_results": {"notes": ["Every transition is moved up by 1.21 eV, which makes the least direct gap 2.37 eV, as in HSE06. The band gap in HSE06 is 2.35 eV, and without phonons nothing is absorbed between the two.", "The transition across r²SCAN+rVV10's least direct gap is forbidden or nearly so: its Kane energy 2|p|²/m is under 0.01 eV. No transition at that point up to 3.0 eV higher has a mean Kane energy of 1 eV.", "Direct absorption that is under 1 per μm, but can still matter in a thick piece, begins at the least direct gap of 2.37 eV.", "Some polarisation reaches 1 per μm at 2.75 eV, and at 2.84 eV all of them do, a spread of 0.09 eV. The first polarisation lies at 26° from a and the last along c, 84° apart.", "Up to 9 eV, the mean ε₂, smoothed by 0.1 eV, has 5 peaks, of which the lowest in energy and the most prominent are 1.6 at 3.1 eV, 3.7 at 5.2 eV, 1.6 at 6.6 eV and 2.8 at 7.3 eV.", "The mean index rises by 0.1161 from 656 to 486 nm, for an Abbe number of 8.4, which doesn't count, since the crystal absorbs at or near those wavelengths.", "Sunlight (AM1.5G) offers 8.3 mA/cm² above the band gap of 2.35 eV, of which a film 500 nm thick on a mirror, with no reflection at its front, absorbs 3.8. With only the radiative loss of a perfect absorber with that gap, a film's efficiency would be 7.1%. That is as uncertain as the absorption near the edge.", "The shift exceeds the gap that it corrects, so the strength of the absorption near the edge is uncertain. Where that absorption is strong, the index is uncertain too, even at long wavelengths. In a magnet one shift for all transitions is crude, and those within an ion's own shell, which colour many such crystals, are missing. Local fields would lower the index and the absorption most for light polarised perpendicular to its chains. With Pu, spin–orbit coupling could lower the edge by anything from almost nothing to about 1.2 eV, and no value from this spectrum is corrected for that. If p, d or f levels of Pu form a band edge, spin–orbit coupling mixes them, which can brighten a weak or forbidden transition, though not one that parity forbids, and can shrink the spread between polarisations. r²SCAN+rVV10 misplaces the f levels of Pu, so the transitions from or to them are unreliable.", "The remaining notes are on the crystal's structure and ground state.", "The ground state's moments on plutonium are the spins alone, without the orbital moments that spin–orbit coupling brings. The real moments on plutonium, and their order, may be quite different, or they may vanish."]}, "run_times": {"this_property": ["HSE06 single point with band energies, 2 runs (24 atoms, 18 k-points, bands at 8 k-points, spin-polarised): 12 to 27 min each on 32 vCPUs (AMD EPYC).", "PBEsol+U single point, 2 runs (24 atoms, 6 k-points, spin-polarised): 16 s to 1.9 min each on 4 vCPUs (AMD EPYC).", "PBEsol+U search for the lowest filling of the orbitals (24 atoms, 6 k-points, spin-polarised, light settings): 2.8 min on 4 vCPUs (AMD EPYC).", "r²SCAN+rVV10 single point with independent-particle optics, 2 runs (24 atoms, 72 k-points, spin-polarised): 7.2 min (1 k-point for the optics, 59 empty bands) and 24 min (127 empty bands, k·p interpolation between the k-points) on 16 vCPUs (AMD EPYC).", "Together these used 29 vCPU-hours."]}}